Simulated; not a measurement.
{"formula": "Tm3Mg2Al2", "space_group": "Cmmm", "property": "relaxed structure and formation energy", "method": {"name": "r²SCAN", "program": "our DFT code", "known_error": "On compounds of trivalent lanthanides with 4f in the core in our tests, it missed measured volumes by 1.5% and five formation enthalpies by 0.1 eV per atom on average."}, "notes": ["A learned potential took the relaxation's first steps, and DFT finished it. No distortion of lower symmetry was looked for, except any that an order of spins or orbitals brings, so the crystal may be unstable against one.", "The hull is built from a list of measured and predicted phases of these elements, in the same method. Most of those were relaxed by a learned potential and then loosely by DFT, which in a few left the potential's cell as it was.", "The states at the Fermi level are averaged over about 0.1 eV.", "A label such as Tm1 counts that element's sites, in the structure's order.", "Our list of phases has no other structure of this formula, so none was compared.", "Tm is calculated as trivalent, with its 4f electrons held in the core, so their moment and levels are left out. Its PAW file is pslibrary's, regenerated with an added f projector that was set by agreement with VASP."], "structure": {"cell": {"a": 4.384, "b": 21.778, "c": 3.496}, "sites": [["Tm", "2a", 0, 0, 0], ["Tm", "4i", 0, 0.1634, 0], ["Mg", "4j", 0, 0.4187, 0.5], ["Al", "4j", 0, 0.2825, 0.5]], "relaxed_in": "r²SCAN", "before_relaxation": {"source": "a calculated one from the Alexandria database", "space_group": "Cmmm", "cell": {"a": 4.419, "b": 21.976, "c": 3.474}, "sites": [["Tm", "2a", 0, 0, 0], ["Tm", "4i", 0, 0.1626, 0], ["Mg", "4j", 0, 0.4198, 0.5], ["Al", "4j", 0, 0.2824, 0.5]]}}, "values": {"formation_energy_eV_per_atom": -0.268, "energy_above_hull_meV_per_atom": 34, "band_gap_eV": 0.0, "states_at_fermi_level_per_eV_per_atom": 0.68, "unenhanced_sommerfeld_coefficient_mJ_per_K2_per_mol_of_atoms": 1.61, "density_g_per_cm3": 6.06, "volume_Å3_per_atom": 23.84, "magnetic_order_without_4f_moments": "none", "dimensions_of_bonding": 3, "is_polar": false, "nearest_neighbours_Å": {"Al–Al": 2.61, "Mg–Al": 2.97, "Tm–Al": 3.04, "Tm–Mg": 3.32}, "neighbours": {"Tm1": "8 Mg at 3.32 Å and 4 Tm (2 at 3.50 and 2 at 3.56 Å) [cuboctahedron]", "Tm2": "6 Al (4 at 3.04 and 2 at 3.13 Å), 4 Mg at 3.33 Å and 3 Tm (2 at 3.50 and 1 at 3.56 Å)", "Mg": "1 Al at 2.97 Å, 8 Tm (4 at 3.32 and 4 at 3.33 Å) and 3 Mg (2 at 3.50 and 1 at 3.54 Å) [cuboctahedron]", "Al": "2 Al at 2.61 Å (114° apart), 1 Mg at 2.97 Å and 6 Tm (4 at 3.04 and 2 at 3.13 Å)"}, "lowest_mixture_of_other_formulas": [{"formula": "Tm2MgAl", "space_group": "Fm-3m", "share_of_atoms": 0.571, "formation_energy_eV_per_atom": -0.288, "structure_is_from": "the Materials Project"}, {"formula": "TmMgAl", "space_group": "P-62m", "share_of_atoms": 0.429, "formation_energy_eV_per_atom": -0.322, "structure_is_by_analogy": true}], "energy_above_that_mixture_meV_per_atom": 34}, "notes_on_the_results": {"notes": ["The formation energy is relative to hcp Tm (with weak ferromagnetic 5d moments in r²SCAN; another order or stacking of that metal may lie slightly lower), hcp Mg and fcc Al.", "Formation energies here have false steps from one lanthanide to the next. The energy above the hull mostly cancels these steps. These calculations overstate the lanthanides' contraction. In our r²SCAN tests against measured cells, insulators' volumes were typically 2% too large with Pr or Nd and 1 to 2% too small with Dy to Tm, against 0.5% too large with Y, La or Lu.", "No lower state came from starting with parallel or opposed spins.", "In r²SCAN the crystal came out without moments, but a metal with much Tm can have a lower state with weak 5d moments, as the element has. Its formation energy, and any height above the hull, would then be slightly too high."]}, "run_times": {"relaxation_and_ground_state": ["The learned potential PET-OMat, first guess at the structure, which DFT may not use (7 atoms): 11 s on 4 vCPUs (Intel Xeon).", "Our DFT code, r²SCAN single point, 10 runs: from 6 s (7 atoms, 192 k-points, light settings) to 2.1 min (14 atoms, 96 k-points, spin-polarised, light settings) on 4 vCPUs, summing to 4.2 min.", "Our DFT code, r²SCAN single point, 3 runs (14 atoms, spin-polarised, light settings): from 14 s (120 k-points) to 36 s (135 k-points) on 16 vCPUs, summing to 65 s.", "Our DFT code, r²SCAN relaxation (7 atoms, 297 k-points, 7 steps): 36 s on 16 vCPUs (AMD EPYC).", "Our DFT code, r²SCAN single point with band energies (7 atoms, 297 k-points, bands at 246 k-points): 7 s on 16 vCPUs (AMD EPYC).", "Together these used 47 vCPU-minutes."]}}